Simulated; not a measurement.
{"formula": "WMo3Te6Se2", "space_group": "P-6m2", "property": "band gap", "method": {"name": "HSE06, without phonons or spin–orbit coupling, but for the values that name the coupling", "program": "dft", "known_error": "In our tests on 27 semiconductors to which it gave under 1 eV, HSE06 missed the measured gap by 0.2 eV on average."}, "notes": ["The change that spin–orbit coupling makes to the gap is from HSE06 made self-consistent with it.", "In our tests on 16 gaps under 4 eV, HSE06 with the coupling was 0.2 eV narrower than measured on average, and it can be 1 eV narrower in an ionic crystal."], "values": {"band_gap_eV": 0.77, "gap_type": "direct", "valence_top_at": "K", "conduction_bottom_at": "K", "least_direct_gap_eV": 0.77, "band_gap_with_spin_orbit_eV": 0.62, "least_direct_gap_with_spin_orbit_eV": 0.62}, "structure": {"cell": {"a": 3.474, "c": 27.917}, "sites": [["W", "1a", 0, 0, 0], ["Mo", "1b", 0, 0, 0.5], ["Mo", "2h", "1/3", "2/3", 0.2434], ["Te", "2g", 0, 0, 0.1783], ["Te", "2g", 0, 0, 0.3086], ["Te", "2h", "1/3", "2/3", 0.4348], ["Se", "2h", "1/3", "2/3", 0.0576]], "relaxed_in": "r²SCAN+rVV10", "starting_structure": "a calculated one from the Alexandria database"}, "ground_state": {"method": "r²SCAN+rVV10", "program": "dft", "energy_above_hull_meV_per_atom": 27, "band_gap_eV": 0.51, "band_gap_with_spin_orbit_eV": 0.43, "magnetic_order": "none"}, "notes_on_the_results": {"notes": ["The coupling changes the ground state's gap by at most a third, and on average narrows its direct gaps by under a third of the least one, so the bands are taken not to be inverted by it."]}, "run_times": {"this_property": ["HSE06 single point with band energies, 2 runs (12 atoms): 37 s (49 k-points, bands at 7 k-points) and 67 s (64 k-points, bands at 6 k-points) on 16 vCPUs (AMD EPYC).", "HSE06 single point, 2 runs (12 atoms): 25 s (49 k-points) and 33 s (64 k-points) on 16 vCPUs (AMD EPYC).", "HSE06+SOC single point with band energies (12 atoms, 49 k-points, bands at 1 k-point): 1.8 min on 32 vCPUs (AMD EPYC).", "Together these used 1.7 vCPU-hours."]}}